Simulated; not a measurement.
{"formula": "BaZn5", "space_group": "Cmcm", "property": "Bader charges", "method": {"name": "r²SCAN, with Bader's analysis of the density", "program": "our DFT code", "known_error": "In our tests on over 100 crystals, our DFT code's and VASP's mean charges of an element differed by 0.01 e in the median, and by about 0.3 e at most, in perchlorates, where our DFT code's match a calculation with all the electrons."}, "notes": ["Sites are numbered by element in the order of the structure's list, and are given only where an element's atoms differ by 0.05 e or more.", "A Bader charge is not an oxidation state: in a salt it's usually smaller, and in an alloy it also counts how the atoms share the space.", "Our own script averages the atoms' charges, and gives any maximum of the density on a bond between two like atoms of a non-metal or metalloid to those atoms.", "Electrons between the atoms, as in an electride, count as an atom's unless the density has a maximum there."], "structure": {"cell": {"a": 10.79, "b": 8.288, "c": 5.271}, "sites": [["Ba", "4c", 0, 0.1645, 0.25], ["Zn", "4c", 0, 0.5801, 0.25], ["Zn", "8e", 0.2978, 0, 0], ["Zn", "8g", 0.1942, 0.7717, 0.25]], "relaxed_in": "r²SCAN", "starting_structure": "a calculated one from the Materials Project"}, "values": {"mean_charges_e": {"Ba": 1.16, "Zn": -0.23}, "charges_of_unlike_sites_e": {"Zn1": -0.26, "Zn2": -0.17, "Zn3": -0.28}, "mean_basin_volumes_Å3": {"Ba": 27.3, "Zn": 18.1}}, "ground_state": {"method": "r²SCAN", "program": "our DFT code", "energy_above_hull_meV_per_atom": 0, "magnetic_order": "none"}, "run_times": {"this_property": ["Our DFT code, r²SCAN single point with Bader charges (12 atoms, 360 k-points): 21 s on 4 vCPUs (AMD EPYC)."]}}